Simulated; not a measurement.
{"formula": "V4ZnC2Sb", "space_group": "P-6m2", "property": "Mössbauer parameters", "of": {"nucleus": "121Sb"}, "method": {"name": "r²SCAN", "program": "dft", "known_error": "In our tests its isomer shifts missed 16 measured ones by 0.5 mm/s on average, and its quadrupole couplings missed 83 measured ones of various elements, three of them Sb's, by 10% in the median."}, "notes": ["The parameters are for atoms at rest. Velocities are for the γ ray of 37.13 keV. The coupling is eQVzz, for the ground level's tabulated quadrupole moment Q of −543 mb (Stone, IAEA, INDC(NDS)-0833, 2021).", "The hyperfine field rests on the calculated magnetic order, leaves out its orbital and dipolar parts, and isn't given as a value. At Sb in Pd₂MnSb it was 15% too large (Phys. Rev. C 13, OSTI 7362589).", "The isomer shift is against InSb, from the density at the nucleus by a straight line that is fitted to the measured shifts of 16 sites. In our tests that line put InSb itself at +0.47 mm/s, and not at zero. How well it ranks similar crystals hasn't been tested.", "Spin–orbit coupling is left out, which can move the gradients at and beside Sb. In our tests it moved some heavy elements' by next to nothing, and Bi's in Bi₂Se₃ by over half.", "The gradients are those of the magnetic state, whose order, uneven filling of the orbitals or slight distortion can give a site a gradient or an asymmetry that the structure's symmetry forbids.", "The remaining notes are on the crystal's structure and ground state.", "r²SCAN can give a metal moments that are too large, or that the real one lacks, and can choose the wrong order."], "values": {"sites": {"Sb": {"isomer_shift_mm_per_s": 0.28, "quadrupole_coupling_mm_per_s": 10.5, "Vzz_1e21_V_per_m2": -23.9, "asymmetry": 0.09, "Vzz_axis": "along c", "contact_hyperfine_field_T": null}}}, "structure": {"cell": {"a": 3.045, "c": 12.72}, "sites": [["V", "2g", 0, 0, 0.3291], ["V", "2h", "1/3", "2/3", 0.166], ["Zn", "1a", 0, 0, 0], ["C", "2i", "2/3", "1/3", 0.2452], ["Sb", "1d", "1/3", "2/3", 0.5]], "relaxed_in": "r²SCAN", "starting_structure": "a calculated one from the Open Quantum Materials Database"}, "ground_state": {"method": "r²SCAN", "program": "dft", "energy_above_hull_meV_per_atom": 123, "magnetic_order": "antiferromagnetic"}, "notes_on_the_results": {"notes": ["At Sb the calculation gives a contact hyperfine field of size 1.0 T.", "By Löwdin's projections, Sb's valence shell holds 1.61 s and 3.52 p electrons, of which the p orbital along the axis of Vzz holds 1.37 electrons, and the two across it 1.08 each on average. These counts move charge from anions to cations, so they compare only between sites with like neighbours, and to about 0.03 electron. In our tests such counts followed large changes of a gradient, but not always those of about 10%. In a few test crystals an s electron was worth about −19 mm/s of shift, and a p electron +1."]}, "run_times": {"this_property": ["r²SCAN single point with electric field gradients, 2 runs (16 atoms, spin-polarised): 2.8 min (512 k-points) and 3.5 min (1,152 k-points) on 16 vCPUs (Intel Xeon).", "r²SCAN single point (16 atoms, 512 k-points, spin-polarised): 2.3 min on 16 vCPUs (Intel Xeon).", "Together these used 2.3 vCPU-hours."]}}